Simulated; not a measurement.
{"formula": "Li2ZnSn", "space_group": "Fm-3m", "property": "orbital make-up of the electronic states", "method": {"name": "r²SCAN, with Löwdin's projections of the states", "program": "our DFT code", "known_error": "In our tests on 61 crystals, our DFT code and VASP agreed within 0.05 eV on a centre and 1 point on a share nine times in ten, but another choice of orbitals often changes a share by 10 to 60% of itself, and typically moves a centre by 0.1 eV, or by 0.3 for an early metal's d and 0.7 for a metal's p."}, "notes": ["Our DFT code projects the states on free atoms' orbitals, made orthogonal by Löwdin's method, and our own script averages over energy, so counts and shares are approximate.", "A shell's centre is the mean energy of the middle 80% of its filled states, over all its element's atoms, and its marks are the means around their 10% and 90% points. Its count includes its share of the bonds, so a formally empty shell has one too.", "In our tests against measurement (in arXiv:1505.05245 and arXiv:2007.11150), r²SCAN put the d states of Zn and Cd 1.6 to 3.2 eV too high.", "Energies are from the Fermi level, and states are counted down to −17 eV. A shell may have gaps between its marks, so its centre is a mean and needn't be a level. Weight in a distant band can pull a mark far out, and the centre too.", "Densities of states are of both spins, and are converged to about 5%, except beside narrow peaks and in dips. Those at the Fermi level are averaged over about 0.1 eV, so beside a steep edge they take in its tail.", "The rest of the states lies in shells that aren't named, such as most elements' outer s, or in no orbital, as between the atoms. Most metals' empty p shells aren't projected on, so their neighbours' counts and shares take in part of that weight.", "These states are calculated without spin–orbit coupling, which would split Sn 5p.", "The remaining notes are on the crystal's structure and ground state.", "A real form can lie above another if it is made at high pressure or temperature. DFT can also misrank two forms, as r²SCAN puts rutile above anatase, and hcp Co above bcc."], "caution": "The crystal's structure or ground state is in some doubt; see the notes after the results.", "structure": {"cell": {"a": 6.444}, "sites": [["Li", "8c", 0.25, 0.25, 0.25], ["Zn", "4a", 0, 0, 0], ["Sn", "4b", 0.5, 0.5, 0.5]], "relaxed_in": "r²SCAN", "starting_structure": "a calculated one from the Materials Project"}, "values": {"filled_shells": {"Zn 3d": {"electrons_per_atom": 10.0, "centre_eV": -7.46, "lower_mark_eV": -7.6, "upper_mark_eV": -7.3}, "Sn 5s": {"electrons_per_atom": 1.6, "centre_eV": -7.34, "lower_mark_eV": -8.7, "upper_mark_eV": -3.3}, "Sn 5p": {"electrons_per_atom": 3.9, "centre_eV": -2.29, "lower_mark_eV": -5.0, "upper_mark_eV": -0.5}}, "states_at_the_fermi_level_per_eV_per_atom": 0.27, "mean_states_per_eV_per_atom_in_ranges_from_the_fermi_level": {"−1.5 to 0 eV": 0.3, "−0.3 to 0 eV": 0.27, "0 to 0.3 eV": 0.27, "0 to 1.5 eV": 0.23}, "shares_at_the_fermi_level_percent": {"Sn 5p": 66, "Sn 5s": 3, "Zn 3d": 1, "the rest": 30}, "states_at_the_fermi_level_per_eV_per_atom_of_its_element": {"Zn 3d": 0.009, "Sn 5s": 0.034, "Sn 5p": 0.72}}, "ground_state": {"method": "r²SCAN", "program": "our DFT code", "energy_above_hull_meV_per_atom": 112, "magnetic_order": "none"}, "notes_on_the_results": {"notes": ["Within 1.5 eV of the Fermi level the density of states, per eV and atom and averaged over about 0.1 eV, is highest (0.35) at the upper end of that range. Within 1.5 eV of the Fermi level it is lowest (0.16) at +0.80 eV.", "The remaining notes are on the crystal's structure and ground state.", "Another structure of this formula, one from the Materials Project in space group F-43m, lies 101 meV per atom below the crystal."]}, "run_times": {"this_property": ["Our DFT code, r²SCAN single point with density of states (4 atoms, 10×10×10 k-mesh, 18×18×18 k-mesh for the density of states): 9 s on 4 vCPUs (AMD EPYC)."]}}